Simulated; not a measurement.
{"formula": "Y2ZnRhO6", "space_group": "P2_1/c", "property": "lattice thermal conductivity", "of": {"temperature_K": 600}, "method": {"name": "the phonons' Boltzmann equation with three-phonon, four-phonon and isotope scattering but none by spins, and wave-like tunnelling between branches, on forces from r²SCAN", "program": "The DFT code, phono3py 4.13 and FourPhonon 1.3, with our own scripts for the force constants", "known_error": "Our test against measurement left out runs that failed such a check."}, "notes": ["The crystal is taken as perfectly ordered, and any mixing of its elements on one kind of site, as in a solid solution, would usually lower the conductivity, and greatly if their masses differ widely.", "The forces are those of the antiferromagnetic state that was calculated, at 0 K. Heat that the spins carry is left out, and so is their scattering of phonons. That scattering would lower the lattice's part, above all where the spins are disordered. In our test at 300 K, MnF₂, MnO and MnTe, and NiO and Fe₂O₃ with a U, came out at 0.7 to 1.4 times their measured conductivities, but Cr₂O₃ at 3.4 times.", "An element's sites are numbered in the order in which the structure lists them.", "Wavevectors q are in the reciprocal axes of the conventional cell.", "The remaining notes are on the crystal's structure and ground state.", "r²SCAN can choose the wrong magnetic order, or give one to a crystal that really has none."], "caution": "Some of these results are doubtful; see the notes after them.", "values": {"conductivity_W_per_m_K": null}, "structure": {"cell": {"a": 5.297, "b": 5.68, "c": 9.204, "beta": 124.44}, "sites": [["Y", "4e", 0.2215, 0.0775, 0.747], ["Zn", "2a", 0, 0, 0], ["Rh", "2d", 0.5, 0, 0.5], ["O", "4e", 0.1266, 0.1917, 0.44], ["O", "4e", 0.2603, 0.7022, 0.4373], ["O", "4e", 0.3765, 0.0428, 0.2546]], "relaxed_in": "r²SCAN", "starting_structure": "a guess, made by putting other elements into another crystal's structure, and relaxing or resizing it with learned potentials"}, "ground_state": {"method": "r²SCAN", "program": "dft", "energy_above_hull_meV_per_atom": 39, "magnetic_order": "antiferromagnetic"}, "notes_on_the_results": {"notes": ["The conductivity isn't settled, since the fitted force constants miss the cubic forces by 33.1%, where the limit is 25%. That is a failure of the fit, which in a magnet or a metal can come of the electrons changing their state as the atoms move.", "The solution itself came to 2.57 W/(m K), as a mean over directions. That and the figures below may be far off, and count as no values. The force constants were fitted to the forces in 36 randomly displaced supercells, without the long-range forces of Born charges, for which the crystal's gap in r²SCAN is too narrow.", "By direction, the solution came to 2.62 W/(m K) along a, 2.71 along b and 2.55 along c, and its principal values are 2.34, 2.66 and 2.71. The lowest lies 19° from the normal to a and b.", "The heat capacity is 3.41 MJ/(m³ K). In displacements as large as classical thermal motion's, the cubic forces are 23% of the harmonic ones. The strongest bonds set that figure, which says little of a loosely held atom. Over all the modes, most of which carry little heat, the phonons' widths are on average 5.2% of their frequencies. Four-phonon collisions make 12% of the scattering of those that carry the heat.", "Half of the heat is carried by phonons below 60 cm⁻¹, and nine tenths below 200, in a spectrum that reaches 646. Half is carried by free paths of over 14 nm, in modes that hold 0.49% of the heat capacity. Half is carried by phonons that are faster than 3.0 km/s, and half by those that live longer than 3.5 ps. These medians follow whichever modes still carry the heat, so more scattering can raise them.", "By frequency, in steps of 50 cm⁻¹ from zero, the shares of the heat are 25, 48, 9, 8, 3, 1 and 1%, with 4% above 350. By branch, counted from the lowest at each wavevector, the first 6 carry 21, 23, 25, 5, 2 and 2%, and the other 54 together 22%.", "These are the 8 modes with the largest shares of the heat on this mesh of 315 wavevectors, each with its number of equivalent wavevectors, its frequency, speed and lifetime, and their joint share: branch 3 at q = (0, 1/7, 0), ×2, 57 cm⁻¹, 6.6 km/s, 9.9 ps, 5.1%; branch 3 at q = (1/9, 0, 0), ×2, 50 cm⁻¹, 5.8 km/s, 14 ps, 5.1%; branch 3 at q = (1/9, 0, −1/5), ×2, 50 cm⁻¹, 6.0 km/s, 13 ps, 4.9%; branch 2 at q = (0, 1/7, 0), ×2, 33 cm⁻¹, 3.8 km/s, 15 ps, 2.7%; branch 3 at q = (1/9, 1/7, 0), ×4, 79 cm⁻¹, 6.0 km/s, 3.5 ps, 2.4%; branch 1 at q = (1/9, 1/7, −1/5), ×4, 35 cm⁻¹, 3.0 km/s, 13 ps, 2.2%; branch 2 at q = (1/9, 0, −1/5), ×2, 26 cm⁻¹, 3.2 km/s, 20 ps, 2.1%; branch 3 at q = (1/9, 1/7, −1/5), ×4, 76 cm⁻¹, 6.1 km/s, 2.9 ps, 2.1%. The modes nearest Γ also stand for the longer waves that the mesh misses, so their shares, and those of the lowest frequencies, depend on the mesh.", "It would be 11% higher without four-phonon scattering, the same with one isotope of each element, and the same by relaxation times. Tunnelling between modes gives 26% of it, or 0.67 W/(m K), which is left out of the shares of the heat above. Our own correction for the longest sound waves, which phono3py's mesh samples poorly, gives 13% of the conductivity. In grains of 100 nm, whose walls scatter every phonon, it is 2.19 W/(m K), or 85% as much. That includes 0.67 W/(m K) of tunnelling, which was calculated again with the walls' scattering added to the modes' widths. Of the heat in those grains, tunnelling aside, half is carried below 74 cm⁻¹ and nine tenths below 229, and the lowest three branches carry 62%. With tunnelling, the conductivity within such a grain is 2.20 W/(m K) along a, 2.31 along b and 2.18 along c. Tunnelling isn't calculated again for the mean values without four-phonon scattering and with one isotope of each element, but is held at 0.67 W/(m K).", "By the fitted force constants, the lowest optical mode at Γ is 77 cm⁻¹, with 57% of its kinetic energy on Y, 21% on O (11% on O1) and 17% on Rh; and the lowest mode of the waves that double the cell, at q = (0, 0, 1/2), is 58 cm⁻¹, moving the atoms mostly along a, with 43% of its kinetic energy on Y, 21% on O, 21% on Rh and 14% on Zn. A mode can be low because its atoms are heavy, so these shares needn't show which atom is held most loosely.", "At 600 K its phonons are strongly damped. Heat then also shifts their frequencies, which is left out, and can change the value by a third or more.", "A separate calculation of its harmonic spectrum, by frozen waves, found no imaginary mode at its own wavevectors.", "The remaining notes are on the crystal's structure and ground state.", "Without a U, the gap in r²SCAN of a compound with moments on an open d shell can be several times too narrow.", "The ground state leaves out spin–orbit coupling, which is strong on Rh, and can change or remove the moments, and with them the order and any gap."]}, "run_times": {"this_property": ["Drawing of randomly displaced supercells: 3 s on 4 vCPUs (AMD EPYC).", "r²SCAN single point, 38 runs (spin-polarised): from 2.4 min (120 atoms, 18 k-points) to 26 min (200 atoms, 15 k-points) on 16 vCPUs, summing to 5.2 h.", "r²SCAN single point, 2 runs (200 atoms, 32 k-points, spin-polarised): 20 to 37 min each on 32 vCPUs.", "phono3py and FourPhonon, phonon Boltzmann transport with three-phonon scattering and randomly sampled four-phonon processes, after a fit of force constants to given forces (20 atoms, 315 three-phonon q-points): 4.9 min on 16 vCPUs (Intel Xeon).", "Together these used 116 vCPU-hours."]}}